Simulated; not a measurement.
{"formula": "LaOs2", "space_group": "P6_3/mmc", "property": "relaxed structure and ground state", "method": {"name": "B3LYP", "program": "dft", "in_general": "The crystal is relaxed with density functional theory in a plane-wave PAW code, using B3LYP, a hybrid functional that was fitted to molecules, with a fifth of exact exchange, with spin. DFT starts from a learned potential's guess (PET-MAD or PET-OMat) where that lies near the starting structure, and from the starting structure too where the guess goes far. A few collinear magnetic orders are tried wherever a moment survives, and the relaxation keeps the starting symmetry unless such an order lowers it. All this is at 0 K, for perfectly ordered crystals, without zero-point energy, spin–orbit coupling, a Hubbard U or long-range dispersion forces. Here r²SCAN relaxes each crystal first and searches its magnetic orders. B3LYP then relaxes it again on a coarser k-mesh, and its energy is corrected to the usual mesh by the change that r²SCAN shows between the two. In HSE06, where we tested it, that leaves an error of about 2 meV per atom in an insulator, and up to 20 in a metal. Where both functionals give a crystal no moments and a gap of over 0.15 eV, and r²SCAN shows that the coarser mesh displaces its structure, that is corrected in the same way."}, "notes": ["B3LYP began from r²SCAN's result, and ran on a coarser k-mesh. Its energy is corrected to the usual mesh by the change that r²SCAN shows between the two, which in a metal leaves it uncertain by 5 to 20 meV per atom."], "values": {"volume_Å3_per_atom": 19.88, "density_g_per_cm3": 14.46, "formation_energy_eV_per_atom": -0.146, "band_gap_eV": 0.0, "magnetic_order": "none"}, "structure": {"cell": {"a": 5.364, "c": 9.576}, "sites": [["La", "4f", "1/3", "2/3", 0.0677], ["Os", "2a", 0, 0, 0], ["Os", "6h", 0.831, 0.662, 0.25]], "relaxed_in": "B3LYP", "starting_structure": "a calculated one from the Materials Project", "before_relaxation": {"space_group": "P6_3/mmc", "cell": {"a": 5.346, "c": 9.327}, "sites": [["La", "4f", "1/3", "2/3", 0.0651], ["Os", "2a", 0, 0, 0], ["Os", "6h", 0.8308, 0.6616, 0.25]]}}, "notes_on_the_results": {"notes": ["Relaxed LaOs₂: space group P6_3/mmc, 12 atoms in the primitive cell, 19.88 Å³ per atom, 14.46 g/cm³", "Neighbours: La has 12 Os (3 at 3.16, 6 at 3.20 and 3 at 3.40 Å) and 4 La (3 at 3.36 and 1 at 3.49 Å). Os1 has 6 Os at 2.86 Å and 6 La at 3.16 Å [icosahedron]. Os2 has 6 Os (2 at 2.64, 2 at 2.72 and 2 at 2.86 Å) and 6 La (4 at 3.20 and 2 at 3.40 Å) [icosahedron].", "Formation energy: −0.146 eV per atom, from double hcp La (space group P6_3/mmc) and hcp Os (space group P6_3/mmc).", "Magnetism: no moments. No lower state with moments came from a search in r²SCAN, or from a start with high spins in B3LYP.", "r²SCAN had relaxed the crystal to 19.17 Å³ per atom.", "Band gap (B3LYP): none, so it is a metal."]}, "run_times": {"this_calculation": ["r²SCAN single point, 10 runs (12 atoms): from 9 s (75 k-points) to 40 s (196 k-points, spin-polarised, light settings) on 4 vCPUs (Intel Xeon), summing to 4.5 min.", "r²SCAN single point, 4 runs (spin-polarised, light settings): from 16 s (12 atoms, 196 k-points) to 32 s (24 atoms, 96 k-points) on 16 vCPUs, summing to 94 s.", "r²SCAN relaxation, 2 runs (12 atoms): 12 s (245 k-points, 7 steps) and 31 s (486 k-points, 4 steps) on 16 vCPUs.", "B3LYP single point, 3 runs (12 atoms, 75 k-points): from 67 s to 18 min (spin-polarised) on 16 vCPUs, summing to 35 min.", "B3LYP relaxation (12 atoms, 75 k-points, 7 steps): 9.1 min on 16 vCPUs (Intel Xeon).", "Together these used 13 vCPU-hours."]}}